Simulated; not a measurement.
{"film": "amorphous In–Ga oxide (In:Ga = 2:1)", "defect": "an oxygen vacancy", "method": "Plane-wave PAW DFT in VASP 6.6.1, with the potentials In_d, Ga_d_GW, Zn, O and H, at 450 eV, in a periodic amorphous cell of about 72 metal atoms, made self-consistent at the one k-point (¼, ¼, ¼). Each run begins with a rough one in PBEsol, which in a charged cell gives a BRMIX warning, as it starts from neutral atoms. Every run is a single point at a structure that r²SCAN relaxed in our DFT code, in a cell that a learned potential had quenched. A defect's structure is a minimum from a search about one site. It needn't be the lowest there, nor its charge the stable one. The cell has one defect for about 100 O, and a uniform background cancels any charge. Its O are matched to the perfect film's by the least movement, which also names any vacant site, and a distance from the defect is from the nearest of that site and its H. r²SCAN and LAK are meta-GGAs, and HSE06 is a screened hybrid. A shift is a core electron's binding energy, as XPS sees it, less its element's mean in the perfect cell. An initial-state shift has no hole, and is that of the depth of r²SCAN's 1s level, for the metals too. A shift with the hole comes from the cost in total energy of taking an electron from one atom's O 1s, In 3d, Ga 2p or Zn 2p shell and out of the cell, while the valence electrons relax, without spin, and the atoms and the other core electrons are held. That cost less the 1s level's depth is set against its mean over eight O, or two atoms of that metal, drawn at random from the perfect cell, and the difference is added to the initial-state shift. A defect's cell is aligned with the perfect one on the levels of the half of the atoms that lie furthest from the defect. The atoms described are any hydroxyl's O, the nearest metal to any H on metal and, where electrons are trapped, the nearby metal or pair of metals whose spheres gain most s electrons in r²SCAN. Beside an H, those must also match the metals that hold the electrons in our DFT code. If that leaves no O or no metal, the most changed one is added, which is that within 4 Å whose 1s level the defect moves most, up or down. In, Ga and Zn count as bonded to O within 2.65, 2.35 and 2.5 Å, and to H within 2.45, 2.2 and 2.25, and H to O within 1.3.", "film's_making": "The film is modelled by 8 cubic, periodic and stoichiometric cells of 180 atoms, with no surface and no hydrogen of their own. A learned potential cooled each from a melt, at 10 K/ps from 1,900 to 700 K, at no pressure. r²SCAN relaxed the cells to zero pressure, though a cube keeps a shear stress of about 1 GPa, and aged them: it put a vacancy (neutral, and +2) or a proton at each O, or a hydride beside each metal atom, relaxed, undid that and relaxed again, and kept any form that was over 0.04 eV lower with no O–O or metal–metal bond. A wider search can still find lower ones. A sputtered or ALD film isn't made so, and its structure may differ.", "known_errors": "An initial-state shift can have the wrong sign beside a defect: in our first 450 or so defects, r²SCAN's hole added 0.4 to 1.0 eV at a hydroxyl, and took 0.3 to 1.0 eV from a metal with trapped electrons, 0.2 ± 0.1 from a hydride's metal and 0.1 ± 0.2 from an O beside a vacancy. Beside a charged defect that was alone, with no free carriers, the shifts would be roughly 0.2 eV higher for each positive charge and lower for each negative one, which can be 100% of them, and that isn't added. The few drawn atoms leave the zero of the shifts with a hole unsure by about 0.04 eV, or 8% of a shift of 0.5 eV. In five defects' cells, a cutoff of 600 eV or four k-points moved r²SCAN's shifts by at most 0.01 eV, or 2% of their mean size. Between gases, such shifts were within about 5% of those of PySCF with all electrons, though each metal had only two or three gases. No larger cell was tried, and no second code has repeated a film.", "lab_check": "Against hydroxyls' measured O 1s shifts in eight crystalline hydroxides and oxyhydroxides, r²SCAN's were 14% (0.16 eV) off on average, mostly too small, which passes our bar of 25%. LAK's and HSE06's were 12% off. In amorphous InGaZnO₄, ZnGa₂O₄ and ZnAl₂O₄, seven separations of O 1s from a metal's line, less the same in that metal's own oxide, were 92% (0.23 eV) off in r²SCAN, which misses that bar, though the sources themselves scatter by 0.1 to 0.3 eV. The shifts of metal–metal bonds in GaSe and InSe had the right sign and were 33% too small, but are too few for a test. No shift at a vacancy or a hydride was checked.", "series": "XPS shifts: oxygen vacancies in amorphous In–Ga oxide (In:Ga = 2:1)", "cell": {"name": "cell 7, site 161", "atoms_with_no_defect": "In48 Ga24 O108", "side_Å": 13.21, "film's_density_g/cm³": 6.44}, "charge": "0", "metals_about_the_vacant_site_in_the_perfect_film": "In3", "atoms_within_4_Å_of_the_defect_or_described_below,_by_their_numbers_in_this_cell,_xyz_in_Å": "the vacant site: 0.00 0.00 0.00; In 9: -0.68 0.01 -1.50; In 35: 1.77 -0.78 -0.18; In 38: -0.34 0.49 2.20; O 171: 1.73 0.21 1.88; O 89: -2.06 -0.62 1.72; O 166: -1.25 2.04 -1.43; O 92: -1.07 2.49 1.71; O 167: -2.73 -0.91 -1.48; O 84: 1.87 -1.49 -2.19; O 161: -0.86 -3.13 -0.55; O 172: 1.59 -2.64 1.26; In 43: -2.53 -2.17 0.22; O 146: 3.05 1.15 -0.74; In 26: -0.37 3.43 -0.11; O 138: 0.06 -0.01 -3.45; O 122: -0.16 -1.23 3.66; O 90: 1.95 3.24 0.88", "about_this_form": ["In r²SCAN this form's highest filled level lies 0.3 to 0.7 eV under the conduction edge. "], "atoms": [{"line": "O 1s of atom 171", "is": "the most changed O within 4 Å", "neighbours_(and_how_many_O_each_metal_has)": "In at 2.11 Å (5 O), In at 2.12 Å (6 O), In at 2.29 Å (5 O), In at 2.57 Å (6 O)", "from_the_defect_Å": 2.57, "in_the_perfect_film": "In at 2.10 Å (6 O), In at 2.19 Å (6 O), In at 2.34 Å (6 O), In at 2.38 Å (6 O)", "moved_from_there_Å": 0.21, "initial-state_shift_in_r²SCAN_eV": 0.43, "of_which_the_change_from_the_perfect_film_eV": 0.37, "shift_with_the_hole_eV": {"r²SCAN": 0.03, "LAK": 0.01, "HSE06": 0.0}}, {"line": "In 3d of atom 9", "is": "a metal with a share of the trapped electrons", "neighbours": "O at 2.09, 2.11 and 2.25 Å; nearest metal In at 2.89 Å", "from_the_defect_Å": 1.64, "in_the_perfect_film": "O at 2.03, 2.05, 2.06 and 2.13 Å; nearest metal Ga at 3.28 Å", "moved_from_there_Å": 0.43, "s_electrons_gained_in_r²SCAN": 0.14, "initial-state_shift_in_r²SCAN_eV": 0.26, "of_which_the_change_from_the_perfect_film_eV": 0.18, "shift_with_the_hole_eV": {"r²SCAN": -0.4, "LAK": -0.43, "HSE06": -0.42}}, {"line": "In 3d of atom 35", "is": "a metal with a share of the trapped electrons", "neighbours": "O at 2.11, 2.14, 2.29, 2.37 and 2.38 Å; nearest metal In at 2.89 Å", "from_the_defect_Å": 1.94, "in_the_perfect_film": "O at 2.06, 2.09, 2.14, 2.33, 2.34 and 2.34 Å; nearest metal In at 3.32 Å", "moved_from_there_Å": 0.15, "s_electrons_gained_in_r²SCAN": 0.06, "initial-state_shift_in_r²SCAN_eV": 0.12, "of_which_the_change_from_the_perfect_film_eV": 0.47, "shift_with_the_hole_eV": {"r²SCAN": -0.42, "LAK": -0.45, "HSE06": -0.47}}], "other_atoms_within_4_Å": {"columns": "the atom (and its neighbours), its distance from the defect in Å, its initial-state shift in r²SCAN, and the change in that from the perfect film, in eV", "rows": ["In 38 (5 O, was 6 O) 2.28 0.44 0.41", "O 89 (In3Ga) 2.76 0.26 0.23", "O 166 (In3) 2.78 -0.08 -0.01", "O 92 (In3Ga) 3.21 0.70 0.11", "O 167 (In4) 3.24 0.38 -0.22", "O 84 (In2Ga) 3.25 -0.76 -0.05", "O 161 (In3) 3.29 -0.80 0.04", "O 172 (In4) 3.34 -0.06 0.04", "In 43 (6 O) 3.34 -0.03 -0.01", "O 146 (In3Ga) 3.35 -0.04 -0.02", "In 26 (6 O) 3.45 0.53 -0.06", "O 138 (InGa2) 3.45 -0.55 -0.28", "O 122 (In3Ga) 3.87 0.17 0.15", "O 90 (In2Ga2) 3.88 0.88 0.02"]}, "initial-state_shifts_in_r²SCAN_of_the_cell's_107_O": {"mean_change_from_the_perfect_film_of_the_12_within_4_Å_eV": 0.03, "greatest_eV": {"here": 0.88, "at_the_same_sites_in_the_perfect_film": 0.89}, "number_over_+0.8_eV": {"here": 3, "at_the_same_sites_in_the_perfect_film": 3}}, "mean_seconds_for_one_hole_on_16_vCPUs,_with_the_last_two_starting_from_r²SCAN's_orbitals": {"the start in PBEsol": 257, "r²SCAN": 398, "LAK": 593, "HSE06": 2447}, "run_times": ["r²SCAN ground state, with core levels and field gradients, in VASP, 2 runs (179 to 180 atoms): 745 to 849 s each on 16 vCPUs (AMD EPYC).", "single points with a core hole in r²SCAN, then LAK, then HSE06, in VASP, 3 runs (179 atoms): 3,502 to 3,866 s each on 16 vCPUs (AMD EPYC).", "LAK ground state, with core levels and field gradients, in VASP (179 atoms): 942 s on 16 vCPUs (AMD EPYC).", "HSE06 ground state, with core levels and field gradients, in VASP (179 atoms): 3,460 s on 16 vCPUs (AMD EPYC)."]}